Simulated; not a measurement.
{"fragment": "C", "formula": "C", "covered_by": "CO*, 6 in the cell, or 6.0 a nm²", "face": "Rh(111)", "about": "Part of a network of reactions for the thermal atomic layer deposition of Rh on itself. The slab was cut from the crystal at rev-vdW-DF2's lattice (a = 3.811 Å), and is 6.6 Å thick, with its lowest 50% of atoms held. In rev-vdW-DF2's tests of this slab with Cl, CO and an adatom, a finer k-mesh than the energies' moved an energy of adsorption by up to 0.01 eV (0.6%), a wider cell (where the site was the same) by 0.04 eV (2.1%), and more held layers by 0.06 eV (3.0%), where the percentages are of those energies' mean size. The clean slab has no moment in rev-vdW-DF2, but r²SCAN+rVV10 has a magnetic state that is 3 meV an atom lower, which isn't used.", "method": "Plane-wave PAW DFT in our DFT code. rev-vdW-DF2 made the structures and vibrations, from starts that learned potentials proposed, and r²SCAN+rVV10, optB88-vdW and RPBE are single points on those structures. optB88-vdW is close kin to rev-vdW-DF2, so their agreement shows little. RPBE has no dispersion, so it binds large fragments too weakly, to the slab and to each other. A star marks what is adsorbed. Energies are electronic, with no zero-point energy unless they say so. PET-MAD ran with D3 dispersion. The slab is Rh64, with its lowest 32 atoms held, in a cell of 1.01 nm² by 22.5 Å, with a dipole correction. Its k-mesh is 2×2 shifted for structures and 3×3 shifted for energies, which are extrapolated from a Gaussian smearing of 0.2 eV. Each energy had a search for lower electronic states. rev-vdW-DF2's also tested for a magnet, and the other methods have spin only where it found one. In a bond or a structure the slab's atoms are marked (s) and the layer's (l), and z is from the slab's highest atom under the layer alone. Atoms count as bonded within 1.22 times the sum of their covalent radii plus 0.1 Å, and hollows of different stacking aren't told apart. Wavenumbers are with the slab held still, so by the reduced mass the stretch of a bond to one of its atoms is too low, by up to about half where that atom is much the lighter. The layer is held still too, so the stretch of a heavy atom's bond to one of its light atoms can be several times too low. The layer's copies are spectators, and whatever the equation names is added to them. Every structure has that same count, which stay whole on the slab but are arranged anew, and its energy is taken against the layer alone, as its own search arranged it, which needn't be the lowest way. What is added can squeeze the spectators into the rest of a small cell, which can cost more than on a wide face at this coverage. Only a metal atom that is added, bare or in a complex, may bond to spectators, and not if one of its ligands is their like. Any other bond to one counts as another species, and so as another step. Whether such a layer would form, or last at a process's temperature, isn't tested here.", "the_layer_alone_in_rev-vdW-DF2": {"copies_by_their_bonds": {"C to 3 Rh": 6}}, "known_errors": ["Against 9 binding energies of H, O and small molecules on Ru, Rh and Ir, derived from measurements, the mean absolute error was 0.33 eV (29% of the mean size) in rev-vdW-DF2, 0.49 (43%) in r²SCAN+rVV10, 0.33 (29%) in optB88-vdW and 0.29 (25%) in RPBE. In rev-vdW-DF2, all of them were too strong. RPBE's error is mostly that of NH₃ and two alkanes, which it binds too weakly or not at all. In rev-vdW-DF2, 7 differences between them of over 0.2 eV (0.61 on average) were 25% off, and 100% had the right sign. So rev-vdW-DF2 missed our pass mark (0.2 eV and 25%, with differences under 50% off and 85% right in sign). Trends between faces are barely tested. No measured case had a halogen, a precursor or a large ligand, or was on Mo or a compound.", "That check is of clean faces. Among spectators only two values were checked, water's binding among O on Ru and CO's barrier to burning among O on Rh (with 0.44 of a layer, against the measured 0.5), and the mean absolute error was 0.18 eV (20% of the mean size) in rev-vdW-DF2, 0.33 (37%) in r²SCAN+rVV10, 0.18 (21%) in optB88-vdW and 0.27 (30%) in RPBE. These are too few for a pass.", "A lower arrangement may exist. A fragment that is no step's reactant has seldom had such a start.", "Of 161 random states and tops on covered faces, a search twice as long from another seed found one lower by over 0.1 eV for 29 (18%), by 1.12 eV at most, and only a higher one for 25. It found one for 1 of the 2 that had none.", "In 14 random cases with no spin in the narrower cells, VASP's r²SCAN+rVV10 gave the saddles' heights over their two ends within 0.008 eV of this program's on average (1.0% of their mean size), and 0.04 eV at worst."], "search": "The learned potential PET-MAD relaxed 72 starts, and then 32 changes to the lowest. Some were set aside, as it bonded to a spectator (10 starts). Another learned potential relaxed the lowest again. DFT relaxed 4 of the proposed structures.", "reaction": "CH4(g) → C* + 2 H2(g)", "its_energy_eV": {"covered": {"rev-vdW-DF2": 1.67, "r²SCAN+rVV10": 1.7, "optB88-vdW": 1.72, "RPBE": 2.05, "range": "0.38 eV, 21% of their mean size (0.05 eV without RPBE)", "signs": "agree"}, "clean": {"rev-vdW-DF2": 1.39, "r²SCAN+rVV10": 1.4, "optB88-vdW": 1.47, "RPBE": 1.76}}, "rise_from_the_clean_face_eV": {"rev-vdW-DF2": 0.27, "r²SCAN+rVV10": 0.3, "optB88-vdW": 0.25, "RPBE": 0.29, "range": "0.05 eV, 18% of their mean size (0.05 eV without RPBE)", "signs": "agree"}, "in_rev-vdW-DF2": {"bonded": "C to 3 Rh", "bonded_on_the_clean_face": "C to 3 Rh", "bonds_to_the_slab_Å": {"C1–Rh(s)": [1.87, 1.89, 1.9]}, "bader_charge_e": -0.34, "work_function_eV": {"the_layer_alone": 6.9, "with_it": 6.91}, "wavenumbers_cm-1": "499 515 575", "to_the_nearest_spectators_Å": ["C1–C(l) 3.38", "C1–C(l) 4.09", "C1–C(l) 4.16"], "structure_Å": "C1 0.00 0.00 0.91; Rh(s) -1.45 -0.82 -0.02; Rh(s) 1.37 -0.83 -0.09; Rh(s) -0.05 1.58 -0.09; C(l) -2.90 -1.67 1.42; C(l) 2.65 3.08 1.40; C(l) -2.75 3.07 1.42"}, "run_times": ["a search for a fragment's layers with the learned potential PET-MAD (104 atoms): 1,546 s on 16 vCPUs (AMD EPYC).", "anneals by molecular dynamics, and relaxations with a learned potential, and not DFT (76 atoms): 81 s on one shared H100.", "relaxations with a learned potential, and not DFT, 2 runs (76 to 77 atoms): 1 to 2 s each on one shared H100.", "rev-vdW-DF2 relaxation of a slab in our DFT code, 8 runs (76 to 77 atoms): 43 to 188 s each on 16 vCPUs (AMD EPYC, Intel Xeon).", "rev-vdW-DF2 single point on a slab in our DFT code, with a search for lower electronic states, 4 runs (76 to 77 atoms): 33 to 343 s each on 16 vCPUs (AMD EPYC).", "a search for a fragment's poses with the learned potential PET-MAD (65 atoms): 41 s on 16 vCPUs (AMD EPYC).", "a search for a fragment's poses among spectators with the learned potential PET-MAD (77 atoms): 220 s on 16 vCPUs (Intel Xeon).", "r²SCAN+rVV10 single point on a slab in our DFT code, with a search for lower electronic states, 2 runs (76 to 77 atoms): 168 to 191 s each on 16 vCPUs (AMD EPYC).", "optB88-vdW single point on a slab in our DFT code, with a search for lower electronic states, 2 runs (76 to 77 atoms): 53 to 56 s each on 16 vCPUs (AMD EPYC).", "RPBE single point on a slab in our DFT code, with a search for lower electronic states, 2 runs (76 to 77 atoms): 33 to 45 s each on 16 vCPUs (AMD EPYC).", "rev-vdW-DF2 force constants of an adsorbate by finite differences in our DFT code (77 atoms): 94 s on 16 vCPUs (AMD EPYC)."]}